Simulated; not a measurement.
{"formula": "BiIrS", "space_group": "P2_13", "property": "point defect", "of": {"defect": "O on S's site"}, "method": {"name": "HSE06 supercell at one k-point, with the atoms held where r²SCAN left them after a search in PBEsol, and corrected for its size", "program": "VASP 6.6.1, with our DFT code for the band gap and the permittivities, and pydefect 0.10.1 for the correction", "known_error": "This sort of defect wasn't checked systematically, but donors' levels deeper than 0.1 eV were 0.3 eV from measured ones on average, and anion vacancies' 0.5 eV."}, "notes": ["An electron that might trap itself beside it wasn't sought. Only the nearest neighbours are listed, so longer bonds may be left out.", "The remaining notes are on the crystal's structure and ground state.", "Without spin–orbit coupling, the gap in r²SCAN of a compound of Pb, Bi or Po can be far wider than the real one, as it is in PbTe and Bi₂Te₃.", "With spin–orbit coupling a gap in r²SCAN is usually too narrow, so it needn't be nearer the real one than the gap without."], "structure": {"cell": {"a": 6.185}, "sites": [["Bi", "4a", 0.3711, 0.3711, 0.3711], ["Ir", "4a", 0.0217, 0.0217, 0.0217], ["S", "4a", 0.6175, 0.6175, 0.6175]], "relaxed_in": "r²SCAN", "starting_structure": "a calculated one from the Materials Project"}, "values": {"host_band_gap_eV": 1.4, "stable_charges": [0], "transition_levels": []}, "ground_state": {"method": "r²SCAN", "program": "our DFT code", "energy_above_hull_meV_per_atom": 0, "magnetic_order": "none"}, "notes_on_the_results": {"notes": ["Charges from +2 to −2 were calculated, in a supercell of 48 atoms whose images lie 10.7 Å apart. There, at one mean-value k-point, away from Γ, VASP relaxed 14 defect structures with PBEsol, and then, with r²SCAN, the best at each charge that the defect held. A relaxation stops, often at its first step in the second functional, once it is predicted to gain under 4 meV more in the first or 8 meV in the second, and that gain is counted. One that runs out of steps may have up to 50 meV left. The size correction (after Kumagai and Oba) uses a static permittivity of 26.", "VASP then ran HSE06 on two of the defect's structures and on the perfect cell, with the atoms held. Those are the states that were stable in r²SCAN or might become so, and the hybrid hasn't tested any other charge. The valence-band top is the perfect cell's highest level, moved by r²SCAN's step from its k-point to the true top, and the gap of 1.4 eV is HSE06's by our DFT code. These values leave out spin–orbit coupling, which narrows the ground state's gap by 0.18 eV.", "The defect is neutral at every Fermi level, with no level found in the gap. No positive state was found to be stable in the gap (though the crossing (+1/0) lies only 0.16 eV inside the valence band). No negative state was found to be stable in the gap.", "Counting from the valence-band top, the study from r²SCAN's energies, in the same gap, has no level in the gap.", "At a charge of 0, it has 1 Bi at 2.25 Å and 3 Ir at 2.46 to 2.58 Å, where S had 3 Ir at 2.46 Å and 1 Bi at 2.64 Å."]}, "run_times": {"this_property": ["Our DFT code, r²SCAN single point (12 atoms, 54 k-points): 10 s on 4 vCPUs (AMD EPYC).", "Our DFT code, HSE06 single point with band energies (12 atoms, 54 k-points, bands at 4 k-points): 89 s on 16 vCPUs (AMD EPYC).", "Our DFT code, r²SCAN single point with band energies (12 atoms, 5×5×5 k-mesh, bands at 4 k-points): 10 s on 4 vCPUs (AMD EPYC).", "Our DFT code, r²SCAN DFPT Γ-point phonons, permittivity and Born charges with their ground state (12 atoms, 5×5×5 k-mesh, further k-points of its own for the field's response): 46 s on 16 vCPUs (AMD EPYC).", "pydefect, finite-size charge corrections, 16 runs: 2 to 3 s each on 4 vCPUs, summing to 33 s.", "Its runs, timed or not, include those on the perfect crystal, and the semilocal search for the defect's structures."]}}